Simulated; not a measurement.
{"series": "The ions of LaMe₃₋ₙClₙ, in the gas", "what_changes": "the number of Me ligands that Cl replaces, n", "about": "These values are gathered from the members' own records, and the series may have further members that aren't given here. A pair of members is compared in the methods that have both. The methods disagree on it if two put it in opposite orders, each by more than any stated margin, and it's otherwise too close to tell if one is within that margin. Signs are counted likewise. A percentage is null where the mean size is within the margin. Agreement between methods doesn't show that they're right.", "quantities": [{"quantity": "the vertical ionisation energy, in eV", "methods_and_checks": ["Single points in PySCF, in a triple-zeta basis with diffuse functions (quadruple zeta for CCSD(T)), on ωB97X-D3(BJ) structures, with a shared spin–orbit shift and, unless the value is vertical, zero-point energy. A member may never have been made. The check that follows covers only the members that are marked as within it. On 24 measured vertical ionisation energies of transition metals' compounds (d⁰ and d¹⁰ halides and oxides, metallocenes and two carbonyls), ωB97M-V is off by a mean of 0.22 eV (2.3%), which passes the limit of 5% that was set beforehand, as do its trends."], "members": [{"member": "LaMe3", "ωB97M-V": 8.21, "PBE0-D3(BJ)": 7.85, "r²SCAN-D4": 7.61, "B2GP-PLYP-D3(BJ)": 8.1, "CCSD(T)": 8.17}, {"member": "LaMeCl2", "ωB97M-V": 9.0, "PBE0-D3(BJ)": 8.85, "r²SCAN-D4": 8.67, "B2GP-PLYP-D3(BJ)": 8.89, "CCSD(T)": 8.97}, {"member": "LaCl3", "note": "It's within the check.", "ωB97M-V": 11.3, "PBE0-D3(BJ)": 10.7, "r²SCAN-D4": 10.38, "B2GP-PLYP-D3(BJ)": 11.04, "CCSD(T)": 11.32}], "agreement": {"margin": 0.05, "all methods": {"on_each_member's_sign": {"agree": 3, "disagree": 0}, "on_each_pair's_order": {"agree": 3, "disagree": 0}}, "PBE0-D3(BJ) against ωB97M-V": {"on_each_member's_sign": {"agree": 3, "disagree": 0}, "on_each_pair's_order": {"agree": 3, "disagree": 0}, "mean_difference": -0.37, "mean_absolute_difference_as_percent_of_the_mean_size": 3.9, "mean_absolute_difference_in_changes_between_members_as_percent_of_their_mean_size": 14.6}, "r²SCAN-D4 against ωB97M-V": {"on_each_member's_sign": {"agree": 3, "disagree": 0}, "on_each_pair's_order": {"agree": 3, "disagree": 0}, "mean_difference": -0.617, "mean_absolute_difference_as_percent_of_the_mean_size": 6.5, "mean_absolute_difference_in_changes_between_members_as_percent_of_their_mean_size": 19.1}, "B2GP-PLYP-D3(BJ) against ωB97M-V": {"on_each_member's_sign": {"agree": 3, "disagree": 0}, "on_each_pair's_order": {"agree": 3, "disagree": 0}, "mean_difference": -0.16, "mean_absolute_difference_as_percent_of_the_mean_size": 1.7, "mean_absolute_difference_in_changes_between_members_as_percent_of_their_mean_size": 4.9}, "CCSD(T) against ωB97M-V": {"on_each_member's_sign": {"agree": 3, "disagree": 0}, "on_each_pair's_order": {"agree": 3, "disagree": 0}, "mean_difference": -0.0167, "mean_absolute_difference_as_percent_of_the_mean_size": 0.3, "mean_absolute_difference_in_changes_between_members_as_percent_of_their_mean_size": 1.9}}}, {"quantity": "the adiabatic ionisation energy, in eV", "methods_and_checks": ["Single points in PySCF, in a triple-zeta basis with diffuse functions (quadruple zeta for CCSD(T)), on ωB97X-D3(BJ) structures, with a shared spin–orbit shift and, unless the value is vertical, zero-point energy. A member may never have been made. Each ion has the lowest form that any start reached. Other isomers weren't searched for, and may lie lower. The check that follows covers only the members that are marked as within it. On 23 measured adiabatic ionisation energies of transition metals' compounds (small oxides, carbonyls, Cp compounds and three monofluorides), ωB97M-V is off by a mean of 0.22 eV (2.9%), which passes the limit of 5% that was set beforehand, as do its trends."], "members": [{"member": "LaMe3", "ωB97M-V": 7.32, "PBE0-D3(BJ)": 7.22, "r²SCAN-D4": 7.09, "B2GP-PLYP-D3(BJ)": 7.23, "CCSD(T)": 7.3}, {"member": "LaMeCl2", "ωB97M-V": 8.15, "PBE0-D3(BJ)": 8.04, "r²SCAN-D4": 7.93, "B2GP-PLYP-D3(BJ)": 8.01, "CCSD(T)": 8.12}, {"member": "LaCl3", "ωB97M-V": 10.12, "PBE0-D3(BJ)": 9.94, "r²SCAN-D4": 9.87, "B2GP-PLYP-D3(BJ)": 10.11, "CCSD(T)": 10.2}], "agreement": {"margin": 0.05, "all methods": {"on_each_member's_sign": {"agree": 3, "disagree": 0}, "on_each_pair's_order": {"agree": 3, "disagree": 0}}, "PBE0-D3(BJ) against ωB97M-V": {"on_each_member's_sign": {"agree": 3, "disagree": 0}, "on_each_pair's_order": {"agree": 3, "disagree": 0}, "mean_difference": -0.13, "mean_absolute_difference_as_percent_of_the_mean_size": 1.5, "mean_absolute_difference_in_changes_between_members_as_percent_of_their_mean_size": 2.9}, "r²SCAN-D4 against ωB97M-V": {"on_each_member's_sign": {"agree": 3, "disagree": 0}, "on_each_pair's_order": {"agree": 3, "disagree": 0}, "mean_difference": -0.233, "mean_absolute_difference_as_percent_of_the_mean_size": 2.7, "mean_absolute_difference_in_changes_between_members_as_percent_of_their_mean_size": 1.1}, "B2GP-PLYP-D3(BJ) against ωB97M-V": {"on_each_member's_sign": {"agree": 3, "disagree": 0}, "on_each_pair's_order": {"agree": 3, "disagree": 0}, "mean_difference": -0.08, "mean_absolute_difference_as_percent_of_the_mean_size": 0.9, "mean_absolute_difference_in_changes_between_members_as_percent_of_their_mean_size": 4.6}, "CCSD(T) against ωB97M-V": {"on_each_member's_sign": {"agree": 3, "disagree": 0}, "on_each_pair's_order": {"agree": 3, "disagree": 0}, "mean_difference": 0.01, "mean_absolute_difference_as_percent_of_the_mean_size": 0.5, "mean_absolute_difference_in_changes_between_members_as_percent_of_their_mean_size": 3.9}}}, {"quantity": "the adiabatic electron affinity, in eV", "methods_and_checks": ["Single points in PySCF, in a triple-zeta basis with diffuse functions (quadruple zeta for CCSD(T)), on ωB97X-D3(BJ) structures, with a shared spin–orbit shift and, unless the value is vertical, zero-point energy. A member may never have been made. Each ion has the lowest form that any start reached. Other isomers weren't searched for, and may lie lower. The check that follows covers only the members that are marked as within it. On 36 measured adiabatic electron affinities of transition metals' compounds (mostly oxides and carbonyls, with only two halides), ωB97M-V is off by a mean of 0.20 eV (9.8%), which passes the limit of 12% that was set beforehand, as do its trends."], "members": [{"member": "LaMe3", "ωB97M-V": 0.58, "PBE0-D3(BJ)": 0.69, "r²SCAN-D4": 0.7, "B2GP-PLYP-D3(BJ)": 0.69, "CCSD(T)": 0.75}, {"member": "LaMeCl2", "ωB97M-V": 1.07, "PBE0-D3(BJ)": 1.18, "r²SCAN-D4": 1.2, "B2GP-PLYP-D3(BJ)": 1.19, "CCSD(T)": 1.23}, {"member": "LaCl3", "ωB97M-V": 1.35, "PBE0-D3(BJ)": 1.46, "r²SCAN-D4": 1.49, "B2GP-PLYP-D3(BJ)": 1.47, "CCSD(T)": 1.49}], "agreement": {"margin": 0.05, "all methods": {"on_each_member's_sign": {"agree": 3, "disagree": 0}, "on_each_pair's_order": {"agree": 3, "disagree": 0}}, "PBE0-D3(BJ) against ωB97M-V": {"on_each_member's_sign": {"agree": 3, "disagree": 0}, "on_each_pair's_order": {"agree": 3, "disagree": 0}, "mean_difference": 0.11, "mean_absolute_difference_as_percent_of_the_mean_size": 11.0, "mean_absolute_difference_in_changes_between_members_as_percent_of_their_mean_size": 0.0}, "r²SCAN-D4 against ωB97M-V": {"on_each_member's_sign": {"agree": 3, "disagree": 0}, "on_each_pair's_order": {"agree": 3, "disagree": 0}, "mean_difference": 0.13, "mean_absolute_difference_as_percent_of_the_mean_size": 13.0, "mean_absolute_difference_in_changes_between_members_as_percent_of_their_mean_size": 2.6}, "B2GP-PLYP-D3(BJ) against ωB97M-V": {"on_each_member's_sign": {"agree": 3, "disagree": 0}, "on_each_pair's_order": {"agree": 3, "disagree": 0}, "mean_difference": 0.117, "mean_absolute_difference_as_percent_of_the_mean_size": 11.7, "mean_absolute_difference_in_changes_between_members_as_percent_of_their_mean_size": 1.3}, "CCSD(T) against ωB97M-V": {"on_each_member's_sign": {"agree": 3, "disagree": 0}, "on_each_pair's_order": {"agree": 3, "disagree": 0}, "mean_difference": 0.157, "mean_absolute_difference_as_percent_of_the_mean_size": 15.7, "mean_absolute_difference_in_changes_between_members_as_percent_of_their_mean_size": 3.9}}}, {"quantity": "the peak of the total cross section for ionisation by electrons, in Å²", "methods_and_checks": ["The binary-encounter-Bethe (BEB) model, on PySCF's Hartree–Fock orbitals with its threshold moved to DFT's ionisation energy, or on G₀W₀'s levels from ωB97X-D3(BJ). Both have core potentials beyond Ne. On 1 measured peak cross section of a transition metal's compound, BEB on Hartree–Fock's levels is off by 0.30 Å² (2.0%), but that is too few to judge."], "members": [{"member": "LaMe3", "BEB on Hartree–Fock's levels": 17.0, "BEB on G₀W₀'s levels": 18.2}, {"member": "LaMeCl2", "BEB on Hartree–Fock's levels": 14.9, "BEB on G₀W₀'s levels": 16.7}, {"member": "LaCl3", "BEB on Hartree–Fock's levels": 14.4, "BEB on G₀W₀'s levels": 15.9}], "agreement": {"BEB on G₀W₀'s levels against BEB on Hartree–Fock's levels": {"on_each_member's_sign": {"agree": 3, "disagree": 0}, "on_each_pair's_order": {"agree": 3, "disagree": 0}, "mean_difference": 1.5, "mean_absolute_difference_as_percent_of_the_mean_size": 9.7, "mean_absolute_difference_in_changes_between_members_as_percent_of_their_mean_size": 23.1}}}, {"quantity": "the mean static electronic polarisability, in Å³", "methods_and_checks": ["ωB97M-V without its VV10 term, in PySCF, with all electrons in x2c-TZVPPall and diffuse functions. The polarisability is the electronic part alone, from the dipole in small static fields. The check that follows covers only the members that are marked as within it. On 16 measured polarisabilities (of hydrides, halides, three metallocenes and OsO4), ωB97M-V is off by a mean of 0.31 Å³ (3.6%), which passes the limit of 6% that was set beforehand, as do its trends."], "members": [{"member": "LaMe3", "ωB97M-V": 14.6}, {"member": "LaMeCl2", "ωB97M-V": 13.2}, {"member": "LaCl3", "ωB97M-V": 12.9}]}]}